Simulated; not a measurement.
{"material": "amorphous B₀.₉Hf₀.₁O₁.₅₅ on GaN", "family": "amorphous insulators on GaN and silicon carbide", "design": {"channel": "GaN", "host": "B", "guest": "Hf", "share": 0.1, "nitrogen": 0}, "what": "one periodic stack of amorphous B₀.₉Hf₀.₁O₁.₅₅ and GaN(0001), with two interfaces", "formula": "Ga120Hf5B46H18N120O88", "method": "Quenched from the melt with the learned potential PET-MAD, and partly relaxed in r²SCAN with the channel's inner planes held. The barriers use this stack's line-up, HSE06 edges for the channel, and dielectric-dependent PBE0 edges for the vibrating glass. The channel is two mirrored halves, whose backs are capped with hydrogen and face each other across a gap.", "check_against_measurements": {"summary": "Barriers for holes were compared with 18 photoemission values from three groups, mostly of simple oxides on GaN. A change of insulator within one group's values was 0.63 eV off, against 1.03 eV for predicting no change, but among the metal oxides alone it was hardly better than predicting no change. Barriers for electrons failed the same check (1.6 eV off, no better than no change), and oxynitrides, the interface's own dipole and the other properties are unchecked.", "properties": {"barrier for holes": {"bar": "missed, with an error in a change of 0.63 eV, where 0.5 was allowed and predicting no change gives 1.03", "least_change_taken_as_resolved": "0.65 eV"}}, "failed": {"barrier for electrons": "an error in a change of 1.63 eV, against a bar of 0.50 and 1.60 for predicting no change"}}, "caveats": ["The hybrid's gaps of these glasses can miss those of real films by about 2 eV either way. Silica's is 9.9 eV against a measured 8.9 (Afanas'ev and Stesmans, 2000), and MgO's barriers on GaN are 2.3 eV for holes and 0.1 for electrons, against a measured 1.2 and 2.8 (Supardan and colleagues, 2019)."], "caution": "Some of these results are doubtful; see the notes after them.", "quench_ps": 13.8, "barriers_ev": {"electrons": 3.936, "holes": 2.379}, "r2scan_gap_at_one_k_point_ev": 1.79, "largest_force_left_ev_angstrom": 0.138, "structure_from_learned_potential": {"lattice_angstrom": [[9.567, 5.524, 0.0], [-9.567, 5.524, 0.0], [0.0, 0.0, 50.147]], "sites_fractional": [["Ga", 0.9993, 0.5047, 0.5564], ["Ga", 0.1693, 0.8368, 0.5611], ["Ga", 0.9966, 0.9957, 0.5622], ["Ga", 0.161, 0.329, 0.5598], ["Ga", 0.3243, 0.6616, 0.5584], ["Ga", 0.3325, 0.1664, 0.5595], ["Ga", 0.5043, 0.5016, 0.5605], ["Ga", 0.6646, 0.8384, 0.5597], ["Ga", 0.4969, 0.9991, 0.5595], ["Ga", 0.667, 0.331, 0.5589], ["Ga", 0.8355, 0.6664, 0.5577], ["Ga", 0.8312, 0.1682, 0.5583], ["N", 0.1644, 0.671, 0.5452], ["N", 0.3324, 0.0005, 0.5467], ["N", 0.1618, 0.1614, 0.5471], ["N", 0.3333, 0.4958, 0.5477], ["N", 0.4932, 0.8294, 0.5471], ["N", 0.5013, 0.3349, 0.5473], ["N", 0.6683, 0.6715, 0.5475], ["N", 0.8355, 0.0029, 0.5472], ["N", 0.6649, 0.1637, 0.545], ["N", 0.8299, 0.4969, 0.545], ["N", 0.0024, 0.8335, 0.5471], ["N", 0.9972, 0.3355, 0.5467], ["Ga", 0.1668, 0.6685, 0.5071], ["Ga", 0.333, 0.9998, 0.508], ["Ga", 0.1654, 0.165, 0.5084], ["Ga", 0.3335, 0.499, 0.5083], ["Ga", 0.4991, 0.8333, 0.508], ["Ga", 0.5002, 0.3334, 0.5081], ["Ga", 0.6667, 0.6674, 0.5081], ["Ga", 0.8346, 0.0005, 0.5081], ["Ga", 0.6663, 0.1662, 0.5071], ["Ga", 0.8325, 0.4991, 0.5069], ["Ga", 0.0015, 0.8342, 0.5082], ["Ga", 0.9996, 0.3332, 0.5075], ["N", 0.0, 0.5, 0.495], ["N", 0.1667, 0.8333, 0.495], ["N", 0.0, 0.0, 0.495], ["N", 0.1667, 0.3333, 0.495], ["N", 0.3333, 0.6667, 0.495], ["N", 0.3333, 0.1667, 0.495], ["N", 0.5, 0.5, 0.495], ["N", 0.6667, 0.8333, 0.495], ["N", 0.5, 0.0, 0.495], ["N", 0.6667, 0.3333, 0.495], ["N", 0.8333, 0.6667, 0.495], ["N", 0.8333, 0.1667, 0.495], ["Ga", 0.0, 0.5, 0.4559], ["Ga", 0.1667, 0.8333, 0.4559], ["Ga", 0.0, 0.0, 0.4559], ["Ga", 0.1667, 0.3333, 0.4559], ["Ga", 0.3333, 0.6667, 0.4559], ["Ga", 0.3333, 0.1667, 0.4559], ["Ga", 0.5, 0.5, 0.4559], ["Ga", 0.6667, 0.8333, 0.4559], ["Ga", 0.5, 0.0, 0.4559], ["Ga", 0.6667, 0.3333, 0.4559], ["Ga", 0.8333, 0.6667, 0.4559], ["Ga", 0.8333, 0.1667, 0.4559], ["N", 0.1667, 0.6667, 0.4432], ["N", 0.3333, 1.0, 0.4432], ["N", 0.1667, 0.1667, 0.4432], ["N", 0.3333, 0.5, 0.4432], ["N", 0.5, 0.8333, 0.4432], ["N", 0.5, 0.3333, 0.4432], ["N", 0.6667, 0.6667, 0.4432], ["N", 0.8333, 1.0, 0.4432], ["N", 0.6667, 0.1667, 0.4432], ["N", 0.8333, 0.5, 0.4432], ["N", 0.0, 0.8333, 0.4432], ["N", 1.0, 0.3333, 0.4432], ["Ga", 0.1667, 0.6667, 0.4041], ["Ga", 0.3333, 1.0, 0.4041], ["Ga", 0.1667, 0.1667, 0.4041], ["Ga", 0.3333, 0.5, 0.4041], ["Ga", 0.5, 0.8333, 0.4041], ["Ga", 0.5, 0.3333, 0.4041], ["Ga", 0.6667, 0.6667, 0.4041], ["Ga", 0.8333, 1.0, 0.4041], ["Ga", 0.6667, 0.1667, 0.4041], ["Ga", 0.8333, 0.5, 0.4041], ["Ga", 0.0, 0.8333, 0.4041], ["Ga", 1.0, 0.3333, 0.4041], ["N", 0.0, 0.5, 0.3914], ["N", 0.1667, 0.8333, 0.3914], ["N", 0.0, 0.0, 0.3914], ["N", 0.1667, 0.3333, 0.3914], ["N", 0.3333, 0.6667, 0.3914], ["N", 0.3333, 0.1667, 0.3914], ["N", 0.5, 0.5, 0.3914], ["N", 0.6667, 0.8333, 0.3914], ["N", 0.5, 0.0, 0.3914], ["N", 0.6667, 0.3333, 0.3914], ["N", 0.8333, 0.6667, 0.3914], ["N", 0.8333, 0.1667, 0.3914], ["Ga", 0.0, 0.5, 0.3523], ["Ga", 0.1667, 0.8333, 0.3523], ["Ga", 0.0, 0.0, 0.3523], ["Ga", 0.1667, 0.3333, 0.3523], ["Ga", 0.3333, 0.6667, 0.3523], ["Ga", 0.3333, 0.1667, 0.3523], ["Ga", 0.5, 0.5, 0.3523], ["Ga", 0.6667, 0.8333, 0.3523], ["Ga", 0.5, 0.0, 0.3523], ["Ga", 0.6667, 0.3333, 0.3523], ["Ga", 0.8333, 0.6667, 0.3523], ["Ga", 0.8333, 0.1667, 0.3523], ["N", 0.1667, 0.6667, 0.3396], ["N", 0.3333, 1.0, 0.3396], ["N", 0.1667, 0.1667, 0.3396], ["N", 0.3333, 0.5, 0.3396], ["N", 0.5, 0.8333, 0.3396], ["N", 0.5, 0.3333, 0.3396], ["N", 0.6667, 0.6667, 0.3396], ["N", 0.8333, 1.0, 0.3396], ["N", 0.6667, 0.1667, 0.3396], ["N", 0.8333, 0.5, 0.3396], ["N", 0.0, 0.8333, 0.3396], ["N", 1.0, 0.3333, 0.3396], ["H", 0.3333, 1.0, 0.3192], ["H", 0.1667, 0.1667, 0.3192], ["H", 0.3333, 0.5, 0.3192], ["H", 0.5, 0.8333, 0.3192], ["H", 0.6667, 0.6667, 0.3192], ["H", 0.6667, 0.1667, 0.3192], ["H", 0.8333, 0.5, 0.3192], ["H", 0.0, 0.8333, 0.3192], ["H", 1.0, 0.3333, 0.3192], ["Ga", 0.005, 0.4965, 0.9993], ["Ga", 0.1583, 0.8217, 0.9978], ["Ga", 0.0083, 0.0018, 0.0006], ["Ga", 0.1577, 0.3291, 0.0009], ["Ga", 0.3338, 0.6666, 0.0003], ["Ga", 0.3324, 0.1696, 0.0006], ["Ga", 0.4937, 0.4921, 0.0001], ["Ga", 0.6695, 0.8293, 0.9994], ["Ga", 0.4984, 0.9959, 0.0063], ["Ga", 0.6658, 0.3272, 0.9997], ["Ga", 0.8321, 0.6677, 0.9999], ["Ga", 0.8369, 0.1696, 0.0023], ["N", 0.1659, 0.6643, 0.0134], ["N", 0.3285, 0.996, 0.0103], ["N", 0.1693, 0.1685, 0.014], ["N", 0.3291, 0.497, 0.0124], ["N", 0.505, 0.8324, 0.0132], ["N", 0.5015, 0.3289, 0.013], ["N", 0.6611, 0.6589, 0.0127], ["N", 0.8376, 0.0002, 0.0117], ["N", 0.665, 0.1616, 0.0142], ["N", 0.8345, 0.4984, 0.0104], ["N", 0.9997, 0.8307, 0.0134], ["N", 0.9973, 0.334, 0.0155], ["Ga", 0.166, 0.666, 0.0516], ["Ga", 0.3303, 0.999, 0.0517], ["Ga", 0.1665, 0.1672, 0.0523], ["Ga", 0.3325, 0.4993, 0.0515], ["Ga", 0.5009, 0.8314, 0.0525], ["Ga", 0.5005, 0.3331, 0.0518], ["Ga", 0.666, 0.6652, 0.0516], ["Ga", 0.8343, 1.0, 0.0514], ["Ga", 0.6679, 0.1676, 0.0529], ["Ga", 0.8345, 0.5003, 0.0507], ["Ga", 0.0001, 0.8328, 0.0517], ["Ga", 0.0005, 0.3345, 0.053], ["N", 0.0, 0.5, 0.0646], ["N", 0.1667, 0.8333, 0.0646], ["N", 0.0, 0.0, 0.0646], ["N", 0.1667, 0.3333, 0.0646], ["N", 0.3333, 0.6667, 0.0646], ["N", 0.3333, 0.1667, 0.0646], ["N", 0.5, 0.5, 0.0646], ["N", 0.6667, 0.8333, 0.0646], ["N", 0.5, 0.0, 0.0646], ["N", 0.6667, 0.3333, 0.0646], ["N", 0.8333, 0.6667, 0.0646], ["N", 0.8333, 0.1667, 0.0646], ["Ga", 0.0, 0.5, 0.1036], ["Ga", 0.1667, 0.8333, 0.1036], ["Ga", 0.0, 0.0, 0.1036], ["Ga", 0.1667, 0.3333, 0.1036], ["Ga", 0.3333, 0.6667, 0.1036], ["Ga", 0.3333, 0.1667, 0.1036], ["Ga", 0.5, 0.5, 0.1036], ["Ga", 0.6667, 0.8333, 0.1036], ["Ga", 0.5, 0.0, 0.1036], ["Ga", 0.6667, 0.3333, 0.1036], ["Ga", 0.8333, 0.6667, 0.1036], ["Ga", 0.8333, 0.1667, 0.1036], ["N", 0.1667, 0.6667, 0.1163], ["N", 0.3333, 1.0, 0.1163], ["N", 0.1667, 0.1667, 0.1163], ["N", 0.3333, 0.5, 0.1163], ["N", 0.5, 0.8333, 0.1163], ["N", 0.5, 0.3333, 0.1163], ["N", 0.6667, 0.6667, 0.1163], ["N", 0.8333, 1.0, 0.1163], ["N", 0.6667, 0.1667, 0.1163], ["N", 0.8333, 0.5, 0.1163], ["N", 0.0, 0.8333, 0.1163], ["N", 1.0, 0.3333, 0.1163], ["Ga", 0.1667, 0.6667, 0.1554], ["Ga", 0.3333, 1.0, 0.1554], ["Ga", 0.1667, 0.1667, 0.1554], ["Ga", 0.3333, 0.5, 0.1554], ["Ga", 0.5, 0.8333, 0.1554], ["Ga", 0.5, 0.3333, 0.1554], ["Ga", 0.6667, 0.6667, 0.1554], ["Ga", 0.8333, 1.0, 0.1554], ["Ga", 0.6667, 0.1667, 0.1554], ["Ga", 0.8333, 0.5, 0.1554], ["Ga", 0.0, 0.8333, 0.1554], ["Ga", 1.0, 0.3333, 0.1554], ["N", 0.0, 0.5, 0.1681], ["N", 0.1667, 0.8333, 0.1681], ["N", 0.0, 0.0, 0.1681], ["N", 0.1667, 0.3333, 0.1681], ["N", 0.3333, 0.6667, 0.1681], ["N", 0.3333, 0.1667, 0.1681], ["N", 0.5, 0.5, 0.1681], ["N", 0.6667, 0.8333, 0.1681], ["N", 0.5, 0.0, 0.1681], ["N", 0.6667, 0.3333, 0.1681], ["N", 0.8333, 0.6667, 0.1681], ["N", 0.8333, 0.1667, 0.1681], ["Ga", 0.0, 0.5, 0.2072], ["Ga", 0.1667, 0.8333, 0.2072], ["Ga", 0.0, 0.0, 0.2072], ["Ga", 0.1667, 0.3333, 0.2072], ["Ga", 0.3333, 0.6667, 0.2072], ["Ga", 0.3333, 0.1667, 0.2072], ["Ga", 0.5, 0.5, 0.2072], ["Ga", 0.6667, 0.8333, 0.2072], ["Ga", 0.5, 0.0, 0.2072], ["Ga", 0.6667, 0.3333, 0.2072], ["Ga", 0.8333, 0.6667, 0.2072], ["Ga", 0.8333, 0.1667, 0.2072], ["N", 0.1667, 0.6667, 0.2199], ["N", 0.3333, 1.0, 0.2199], ["N", 0.1667, 0.1667, 0.2199], ["N", 0.3333, 0.5, 0.2199], ["N", 0.5, 0.8333, 0.2199], ["N", 0.5, 0.3333, 0.2199], ["N", 0.6667, 0.6667, 0.2199], ["N", 0.8333, 1.0, 0.2199], ["N", 0.6667, 0.1667, 0.2199], ["N", 0.8333, 0.5, 0.2199], ["N", 0.0, 0.8333, 0.2199], ["N", 1.0, 0.3333, 0.2199], ["H", 0.3333, 1.0, 0.2403], ["H", 0.1667, 0.1667, 0.2403], ["H", 0.3333, 0.5, 0.2403], ["H", 0.5, 0.8333, 0.2403], ["H", 0.6667, 0.6667, 0.2403], ["H", 0.6667, 0.1667, 0.2403], ["H", 0.8333, 0.5, 0.2403], ["H", 0.0, 0.8333, 0.2403], ["H", 1.0, 0.3333, 0.2403], ["B", 0.1355, 0.3418, 0.8668], ["B", 0.8806, 0.9094, 0.6184], ["O", 0.8706, 0.1267, 0.7755], ["Hf", 0.72, 0.5935, 0.629], ["O", 0.796, 0.5453, 0.7726], ["O", 0.6523, 0.4479, 0.6571], ["B", 0.5252, 0.1177, 0.6723], ["B", 0.2341, 0.7074, 0.6493], ["O", 0.5114, 0.6135, 0.6865], ["O", 0.3078, 0.7905, 0.9088], ["O", 0.6624, 0.3418, 0.7481], ["O", 0.5539, 0.841, 0.6732], ["O", 0.8928, 0.5693, 0.6333], ["Hf", 0.0783, 0.4813, 0.7335], ["B", 0.7478, 0.0187, 0.7822], ["O", 0.1099, 0.5926, 0.8288], ["B", 0.1536, 0.5967, 0.6065], ["B", 0.3611, 0.334, 0.9511], ["O", 0.9486, 0.2416, 0.7243], ["O", 0.0177, 0.2253, 0.8571], ["O", 0.7528, 0.0406, 0.7057], ["B", 0.8018, 0.8878, 0.8533], ["B", 0.6517, 0.1634, 0.597], ["O", 0.3133, 0.4234, 0.6102], ["O", 0.8437, 0.8385, 0.9277], ["O", 0.2598, 0.677, 0.6742], ["O", 0.2963, 0.6404, 0.7441], ["O", 0.1288, 0.6852, 0.7293], ["O", 0.98, 0.2896, 0.9277], ["O", 0.5283, 0.7493, 0.761], ["O", 0.2834, 0.0186, 0.7131], ["O", 0.6925, 0.8253, 0.9637], ["O", 0.5523, 0.5307, 0.5977], ["O", 0.194, 0.8334, 0.5975], ["B", 0.7805, 0.792, 0.9516], ["O", 0.5153, 0.5173, 0.843], ["B", 0.7544, 0.0049, 0.606], ["O", 0.2656, 0.6212, 0.5927], ["O", 0.0363, 0.5874, 0.8744], ["O", 0.741, 0.2292, 0.9257], ["B", 0.7824, 0.9376, 0.7115], ["O", 0.137, 0.4166, 0.8078], ["B", 0.1851, 0.0715, 0.9503], ["O", 0.8311, 0.6086, 0.5927], ["B", 0.2094, 0.4488, 0.7852], ["O", 0.1907, 0.4651, 0.8537], ["O", 0.7035, 0.8071, 0.703], ["Hf", 0.1964, 0.6366, 0.9395], ["B", 0.9259, 0.8941, 0.7489], ["O", 0.1248, 0.7714, 0.9625], ["O", 0.3768, 0.8517, 0.7927], ["O", 0.1863, 0.1931, 0.6284], ["O", 0.5035, 0.5596, 0.6404], ["O", 0.8383, 0.7142, 0.964], ["B", 0.4088, 0.0016, 0.7189], ["O", 0.1815, 0.0114, 0.9271], ["O", 0.8061, 0.0096, 0.858], ["B", 0.5299, 0.3561, 0.6681], ["B", 0.5939, 0.6432, 0.8438], ["B", 0.8575, 0.2328, 0.9142], ["O", 0.5939, 0.0686, 0.6562], ["O", 0.286, 0.8419, 0.6415], ["B", 0.2205, 0.5366, 0.6784], ["O", 0.1495, 0.5967, 0.6333], ["O", 0.0141, 0.6368, 0.9204], ["B", 0.4988, 0.9387, 0.7886], ["B", 0.6383, 0.761, 0.7756], ["O", 0.7351, 0.2383, 0.7148], ["B", 0.8938, 0.1388, 0.8689], ["B", 0.9774, 0.7957, 0.8609], ["B", 0.0079, 0.6525, 0.8935], ["O", 0.0697, 0.9923, 0.9663], ["O", 0.1944, 0.3272, 0.8892], ["O", 0.9144, 0.8712, 0.8557], ["B", 0.194, 0.2945, 0.6116], ["O", 0.9563, 0.9192, 0.5962], ["B", 0.585, 0.7506, 0.687], ["O", 0.631, 0.0347, 0.7857], ["B", 0.2883, 0.7866, 0.884], ["B", 0.392, 0.6492, 0.763], ["B", 0.7917, 0.4414, 0.7572], ["B", 0.9172, 0.5743, 0.6076], ["B", 0.1475, 0.4948, 0.8303], ["O", 0.6629, 0.8805, 0.5949], ["O", 0.8397, 0.176, 0.8896], ["O", 0.1178, 0.4649, 0.6966], ["O", 0.9081, 0.4357, 0.7526], ["B", 0.2655, 0.7468, 0.7337], ["O", 0.1437, 0.3732, 0.7619], ["O", 0.0442, 0.4695, 0.9633], ["O", 0.5047, 0.2223, 0.6756], ["O", 0.4238, 0.3774, 0.6739], ["O", 0.3043, 0.1911, 0.9623], ["B", 0.2455, 0.1049, 0.7198], ["O", 0.4542, 0.4433, 0.965], ["O", 0.0929, 0.2715, 0.5937], ["B", 0.1005, 0.6709, 0.8498], ["O", 0.504, 0.1192, 0.7338], ["O", 0.0815, 0.2705, 0.968], ["B", 0.2496, 0.396, 0.9124], ["O", 0.6914, 0.3007, 0.5945], ["O", 0.4685, 0.0011, 0.691], ["O", 0.331, 0.1833, 0.5951], ["O", 0.8501, 0.0162, 0.6239], ["O", 0.6613, 0.6524, 0.7793], ["O", 0.5219, 0.0526, 0.5949], ["O", 0.0272, 0.988, 0.7646], ["O", 0.2447, 0.5096, 0.921], ["B", 0.4474, 0.5015, 0.6164], ["O", 0.3747, 0.8749, 0.7311], ["Hf", 0.03, 0.164, 0.7514], ["B", 0.4243, 0.505, 0.6675], ["O", 0.6713, 0.7788, 0.8459], ["O", 0.1971, 0.1807, 0.7272], ["B", 0.6328, 0.2311, 0.7319], ["O", 0.9857, 0.7659, 0.8884], ["O", 0.8929, 0.9691, 0.7289], ["O", 0.3455, 0.5548, 0.7832], ["O", 0.7341, 0.8885, 0.7854], ["O", 0.0155, 0.547, 0.5943], ["O", 0.2416, 0.0145, 0.6301], ["B", 0.7382, 0.2478, 0.9523], ["B", 0.772, 0.6501, 0.7675], ["B", 0.9987, 0.318, 0.9556], ["O", 0.8244, 0.7952, 0.6349], ["O", 0.3086, 0.3324, 0.9271], ["Hf", 0.0131, 0.819, 0.9344], ["O", 0.8544, 0.7543, 0.7496], ["O", 0.2565, 0.7818, 0.8597], ["O", 0.2847, 0.4763, 0.6662], ["B", 0.2516, 0.1272, 0.6172], ["O", 0.6467, 0.2762, 0.9645], ["O", 0.0335, 0.75, 0.8428], ["B", 0.242, 0.898, 0.6214], ["B", 0.5445, 0.9545, 0.6735], ["B", 0.8147, 0.1767, 0.7149], ["O", 0.3422, 0.707, 0.9656], ["O", 0.8418, 0.2357, 0.9675], ["O", 0.7683, 0.1353, 0.5967]]}, "structure_after_r2scan": {"lattice_angstrom": [[9.567, 5.524, 0.0], [-9.567, 5.524, 0.0], [0.0, 0.0, 50.147]], "sites_fractional": [["Ga", 0.0016, 0.5041, 0.5568], ["Ga", 0.1698, 0.8366, 0.5608], ["Ga", 0.9986, 0.9962, 0.561], ["Ga", 0.1647, 0.3308, 0.56], ["Ga", 0.3269, 0.6629, 0.5583], ["Ga", 0.3338, 0.1676, 0.5596], ["Ga", 0.5063, 0.5019, 0.561], ["Ga", 0.6661, 0.8387, 0.5595], ["Ga", 0.4983, 0.0003, 0.5595], ["Ga", 0.6689, 0.3316, 0.5588], ["Ga", 0.8379, 0.666, 0.5577], ["Ga", 0.8321, 0.168, 0.5579], ["N", 0.1656, 0.6707, 0.5452], ["N", 0.3335, 0.0015, 0.5468], ["N", 0.1636, 0.1634, 0.547], ["N", 0.3367, 0.4973, 0.5477], ["N", 0.4953, 0.8311, 0.5471], ["N", 0.5033, 0.3358, 0.5473], ["N", 0.6705, 0.6715, 0.5477], ["N", 0.8363, 0.0032, 0.5467], ["N", 0.6662, 0.1643, 0.5448], ["N", 0.8326, 0.497, 0.5452], ["N", 0.0031, 0.833, 0.5466], ["N", 0.9995, 0.3352, 0.5468], ["Ga", 0.1668, 0.6684, 0.5072], ["Ga", 0.3331, 1.0, 0.5081], ["Ga", 0.1658, 0.1656, 0.5083], ["Ga", 0.3341, 0.4991, 0.5084], ["Ga", 0.4993, 0.8336, 0.508], ["Ga", 0.5004, 0.3337, 0.5082], ["Ga", 0.6669, 0.6673, 0.5082], ["Ga", 0.8346, 0.0005, 0.5079], ["Ga", 0.6664, 0.1663, 0.5071], ["Ga", 0.8329, 0.4991, 0.507], ["Ga", 0.0015, 0.8339, 0.508], ["Ga", 1.0, 0.3333, 0.5077], ["N", 0.0, 0.5, 0.495], ["N", 0.1667, 0.8333, 0.495], ["N", 0.0, 0.0, 0.495], ["N", 0.1667, 0.3333, 0.495], ["N", 0.3333, 0.6667, 0.495], ["N", 0.3333, 0.1667, 0.495], ["N", 0.5, 0.5, 0.495], ["N", 0.6667, 0.8333, 0.495], ["N", 0.5, 0.0, 0.495], ["N", 0.6667, 0.3333, 0.495], ["N", 0.8333, 0.6667, 0.495], ["N", 0.8333, 0.1667, 0.495], ["Ga", 0.0, 0.5, 0.4559], ["Ga", 0.1667, 0.8333, 0.4559], ["Ga", 0.0, 0.0, 0.4559], ["Ga", 0.1667, 0.3333, 0.4559], ["Ga", 0.3333, 0.6667, 0.4559], ["Ga", 0.3333, 0.1667, 0.4559], ["Ga", 0.5, 0.5, 0.4559], ["Ga", 0.6667, 0.8333, 0.4559], ["Ga", 0.5, 0.0, 0.4559], ["Ga", 0.6667, 0.3333, 0.4559], ["Ga", 0.8333, 0.6667, 0.4559], ["Ga", 0.8333, 0.1667, 0.4559], ["N", 0.1667, 0.6667, 0.4432], ["N", 0.3333, 1.0, 0.4432], ["N", 0.1667, 0.1667, 0.4432], ["N", 0.3333, 0.5, 0.4432], ["N", 0.5, 0.8333, 0.4432], ["N", 0.5, 0.3333, 0.4432], ["N", 0.6667, 0.6667, 0.4432], ["N", 0.8333, 1.0, 0.4432], ["N", 0.6667, 0.1667, 0.4432], ["N", 0.8333, 0.5, 0.4432], ["N", 0.0, 0.8333, 0.4432], ["N", 1.0, 0.3333, 0.4432], ["Ga", 0.1667, 0.6667, 0.4041], ["Ga", 0.3333, 1.0, 0.4041], ["Ga", 0.1667, 0.1667, 0.4041], ["Ga", 0.3333, 0.5, 0.4041], ["Ga", 0.5, 0.8333, 0.4041], ["Ga", 0.5, 0.3333, 0.4041], ["Ga", 0.6667, 0.6667, 0.4041], ["Ga", 0.8333, 1.0, 0.4041], ["Ga", 0.6667, 0.1667, 0.4041], ["Ga", 0.8333, 0.5, 0.4041], ["Ga", 0.0, 0.8333, 0.4041], ["Ga", 1.0, 0.3333, 0.4041], ["N", 0.0, 0.5, 0.3914], ["N", 0.1667, 0.8333, 0.3914], ["N", 0.0, 0.0, 0.3914], ["N", 0.1667, 0.3333, 0.3914], ["N", 0.3333, 0.6667, 0.3914], ["N", 0.3333, 0.1667, 0.3914], ["N", 0.5, 0.5, 0.3914], ["N", 0.6667, 0.8333, 0.3914], ["N", 0.5, 0.0, 0.3914], ["N", 0.6667, 0.3333, 0.3914], ["N", 0.8333, 0.6667, 0.3914], ["N", 0.8333, 0.1667, 0.3914], ["Ga", 0.0, 0.5, 0.3523], ["Ga", 0.1667, 0.8333, 0.3523], ["Ga", 0.0, 0.0, 0.3523], ["Ga", 0.1667, 0.3333, 0.3523], ["Ga", 0.3333, 0.6667, 0.3523], ["Ga", 0.3333, 0.1667, 0.3523], ["Ga", 0.5, 0.5, 0.3523], ["Ga", 0.6667, 0.8333, 0.3523], ["Ga", 0.5, 0.0, 0.3523], ["Ga", 0.6667, 0.3333, 0.3523], ["Ga", 0.8333, 0.6667, 0.3523], ["Ga", 0.8333, 0.1667, 0.3523], ["N", 0.1667, 0.6667, 0.3396], ["N", 0.3333, 1.0, 0.3396], ["N", 0.1667, 0.1667, 0.3396], ["N", 0.3333, 0.5, 0.3396], ["N", 0.5, 0.8333, 0.3396], ["N", 0.5, 0.3333, 0.3396], ["N", 0.6667, 0.6667, 0.3396], ["N", 0.8333, 1.0, 0.3396], ["N", 0.6667, 0.1667, 0.3396], ["N", 0.8333, 0.5, 0.3396], ["N", 0.0, 0.8333, 0.3396], ["N", 1.0, 0.3333, 0.3396], ["H", 0.3333, 1.0, 0.3192], ["H", 0.1667, 0.1667, 0.3192], ["H", 0.3333, 0.5, 0.3192], ["H", 0.5, 0.8333, 0.3192], ["H", 0.6667, 0.6667, 0.3192], ["H", 0.6667, 0.1667, 0.3192], ["H", 0.8333, 0.5, 0.3192], ["H", 0.0, 0.8333, 0.3192], ["H", 1.0, 0.3333, 0.3192], ["Ga", 0.0051, 0.4998, 0.9996], ["Ga", 0.1589, 0.8245, 0.9982], ["Ga", 0.0081, 0.0043, 0.0007], ["Ga", 0.1577, 0.3319, 0.0007], ["Ga", 0.3341, 0.67, 0.0006], ["Ga", 0.3324, 0.1729, 0.0004], ["Ga", 0.4943, 0.4955, 0.9997], ["Ga", 0.6687, 0.8312, 0.9993], ["Ga", 0.4982, 0.9972, 0.0055], ["Ga", 0.6655, 0.3302, 0.9999], ["Ga", 0.8323, 0.6709, 0.9997], ["Ga", 0.8366, 0.1728, 0.0014], ["N", 0.1657, 0.6667, 0.0137], ["N", 0.3292, 0.9995, 0.0104], ["N", 0.1694, 0.1713, 0.014], ["N", 0.3294, 0.4996, 0.0123], ["N", 0.5058, 0.8349, 0.0135], ["N", 0.5011, 0.3316, 0.0129], ["N", 0.6614, 0.6613, 0.0127], ["N", 0.8373, 0.0031, 0.0114], ["N", 0.665, 0.1635, 0.0138], ["N", 0.8346, 0.5015, 0.0106], ["N", 0.9998, 0.8336, 0.0134], ["N", 0.9967, 0.3357, 0.0154], ["Ga", 0.1659, 0.6663, 0.0518], ["Ga", 0.3305, 0.9995, 0.0516], ["Ga", 0.1666, 0.1676, 0.0522], ["Ga", 0.3324, 0.4996, 0.0514], ["Ga", 0.501, 0.8321, 0.0525], ["Ga", 0.5004, 0.3335, 0.0517], ["Ga", 0.6659, 0.6654, 0.0515], ["Ga", 0.8342, 0.0005, 0.0512], ["Ga", 0.6679, 0.1676, 0.0526], ["Ga", 0.8346, 0.5009, 0.0508], ["Ga", 1.0, 0.833, 0.0517], ["Ga", 0.0003, 0.3344, 0.0528], ["N", 0.0, 0.5, 0.0646], ["N", 0.1667, 0.8333, 0.0646], ["N", 0.0, 0.0, 0.0646], ["N", 0.1667, 0.3333, 0.0646], ["N", 0.3333, 0.6667, 0.0646], ["N", 0.3333, 0.1667, 0.0646], ["N", 0.5, 0.5, 0.0646], ["N", 0.6667, 0.8333, 0.0646], ["N", 0.5, 0.0, 0.0646], ["N", 0.6667, 0.3333, 0.0646], ["N", 0.8333, 0.6667, 0.0646], ["N", 0.8333, 0.1667, 0.0646], ["Ga", 0.0, 0.5, 0.1036], ["Ga", 0.1667, 0.8333, 0.1036], ["Ga", 0.0, 0.0, 0.1036], ["Ga", 0.1667, 0.3333, 0.1036], ["Ga", 0.3333, 0.6667, 0.1036], ["Ga", 0.3333, 0.1667, 0.1036], ["Ga", 0.5, 0.5, 0.1036], ["Ga", 0.6667, 0.8333, 0.1036], ["Ga", 0.5, 0.0, 0.1036], ["Ga", 0.6667, 0.3333, 0.1036], ["Ga", 0.8333, 0.6667, 0.1036], ["Ga", 0.8333, 0.1667, 0.1036], ["N", 0.1667, 0.6667, 0.1163], ["N", 0.3333, 1.0, 0.1163], ["N", 0.1667, 0.1667, 0.1163], ["N", 0.3333, 0.5, 0.1163], ["N", 0.5, 0.8333, 0.1163], ["N", 0.5, 0.3333, 0.1163], ["N", 0.6667, 0.6667, 0.1163], ["N", 0.8333, 1.0, 0.1163], ["N", 0.6667, 0.1667, 0.1163], ["N", 0.8333, 0.5, 0.1163], ["N", 0.0, 0.8333, 0.1163], ["N", 1.0, 0.3333, 0.1163], ["Ga", 0.1667, 0.6667, 0.1554], ["Ga", 0.3333, 1.0, 0.1554], ["Ga", 0.1667, 0.1667, 0.1554], ["Ga", 0.3333, 0.5, 0.1554], ["Ga", 0.5, 0.8333, 0.1554], ["Ga", 0.5, 0.3333, 0.1554], ["Ga", 0.6667, 0.6667, 0.1554], ["Ga", 0.8333, 1.0, 0.1554], ["Ga", 0.6667, 0.1667, 0.1554], ["Ga", 0.8333, 0.5, 0.1554], ["Ga", 0.0, 0.8333, 0.1554], ["Ga", 1.0, 0.3333, 0.1554], ["N", 0.0, 0.5, 0.1681], ["N", 0.1667, 0.8333, 0.1681], ["N", 0.0, 0.0, 0.1681], ["N", 0.1667, 0.3333, 0.1681], ["N", 0.3333, 0.6667, 0.1681], ["N", 0.3333, 0.1667, 0.1681], ["N", 0.5, 0.5, 0.1681], ["N", 0.6667, 0.8333, 0.1681], ["N", 0.5, 0.0, 0.1681], ["N", 0.6667, 0.3333, 0.1681], ["N", 0.8333, 0.6667, 0.1681], ["N", 0.8333, 0.1667, 0.1681], ["Ga", 0.0, 0.5, 0.2072], ["Ga", 0.1667, 0.8333, 0.2072], ["Ga", 0.0, 0.0, 0.2072], ["Ga", 0.1667, 0.3333, 0.2072], ["Ga", 0.3333, 0.6667, 0.2072], ["Ga", 0.3333, 0.1667, 0.2072], ["Ga", 0.5, 0.5, 0.2072], ["Ga", 0.6667, 0.8333, 0.2072], ["Ga", 0.5, 0.0, 0.2072], ["Ga", 0.6667, 0.3333, 0.2072], ["Ga", 0.8333, 0.6667, 0.2072], ["Ga", 0.8333, 0.1667, 0.2072], ["N", 0.1667, 0.6667, 0.2199], ["N", 0.3333, 1.0, 0.2199], ["N", 0.1667, 0.1667, 0.2199], ["N", 0.3333, 0.5, 0.2199], ["N", 0.5, 0.8333, 0.2199], ["N", 0.5, 0.3333, 0.2199], ["N", 0.6667, 0.6667, 0.2199], ["N", 0.8333, 1.0, 0.2199], ["N", 0.6667, 0.1667, 0.2199], ["N", 0.8333, 0.5, 0.2199], ["N", 0.0, 0.8333, 0.2199], ["N", 1.0, 0.3333, 0.2199], ["H", 0.3333, 1.0, 0.2403], ["H", 0.1667, 0.1667, 0.2403], ["H", 0.3333, 0.5, 0.2403], ["H", 0.5, 0.8333, 0.2403], ["H", 0.6667, 0.6667, 0.2403], ["H", 0.6667, 0.1667, 0.2403], ["H", 0.8333, 0.5, 0.2403], ["H", 0.0, 0.8333, 0.2403], ["H", 1.0, 0.3333, 0.2403], ["B", 0.1659, 0.4047, 0.8666], ["B", 0.8962, 0.9203, 0.618], ["O", 0.9678, 0.1962, 0.7855], ["Hf", 0.7386, 0.6042, 0.629], ["O", 0.8838, 0.6158, 0.7809], ["O", 0.6611, 0.446, 0.6549], ["B", 0.5486, 0.1539, 0.6801], ["B", 0.2137, 0.7014, 0.6508], ["O", 0.6072, 0.6768, 0.6844], ["O", 0.319, 0.8157, 0.913], ["O", 0.7539, 0.4201, 0.7543], ["O", 0.5927, 0.8865, 0.6823], ["O", 0.9144, 0.5839, 0.6338], ["Hf", 0.1781, 0.5529, 0.7433], ["B", 0.8459, 0.0955, 0.7947], ["O", 0.1653, 0.6704, 0.8296], ["B", 0.1635, 0.594, 0.607], ["B", 0.3622, 0.3421, 0.9506], ["O", 0.0239, 0.301, 0.7315], ["O", 0.0403, 0.3052, 0.8559], ["O", 0.826, 0.1088, 0.7106], ["B", 0.8591, 0.9535, 0.8566], ["B", 0.655, 0.1653, 0.597], ["O", 0.329, 0.4417, 0.6178], ["O", 0.8396, 0.8424, 0.9276], ["O", 0.2258, 0.6776, 0.6771], ["O", 0.3913, 0.7105, 0.7609], ["O", 0.2454, 0.7577, 0.7376], ["O", 0.9904, 0.3118, 0.9272], ["O", 0.6177, 0.8118, 0.7803], ["O", 0.3581, 0.0609, 0.7309], ["O", 0.6853, 0.8238, 0.9636], ["O", 0.557, 0.5317, 0.5978], ["O", 0.1868, 0.8299, 0.5971], ["B", 0.776, 0.7941, 0.9514], ["O", 0.6537, 0.5769, 0.8647], ["B", 0.7604, 0.0071, 0.6057], ["O", 0.2768, 0.6284, 0.5929], ["O", 0.0718, 0.6382, 0.8735], ["O", 0.7558, 0.2655, 0.9252], ["B", 0.8463, 0.0003, 0.7169], ["O", 0.1926, 0.497, 0.8089], ["B", 0.1844, 0.081, 0.9503], ["O", 0.8431, 0.6118, 0.5929], ["B", 0.2873, 0.5015, 0.7919], ["O", 0.2377, 0.5327, 0.855], ["O", 0.7721, 0.8726, 0.7066], ["Hf", 0.2004, 0.651, 0.9403], ["B", 0.9799, 0.9455, 0.7548], ["O", 0.1241, 0.7798, 0.9628], ["O", 0.4801, 0.9474, 0.809], ["O", 0.1921, 0.2031, 0.629], ["O", 0.5434, 0.5936, 0.6403], ["O", 0.8372, 0.7192, 0.964], ["B", 0.4956, 0.0636, 0.7316], ["O", 0.1815, 0.0221, 0.9271], ["O", 0.8516, 0.0712, 0.856], ["B", 0.5494, 0.3837, 0.671], ["B", 0.6936, 0.6981, 0.859], ["B", 0.8704, 0.2686, 0.9132], ["O", 0.6036, 0.0978, 0.6622], ["O", 0.2533, 0.8332, 0.6429], ["B", 0.2793, 0.594, 0.6847], ["O", 0.1601, 0.59, 0.6338], ["O", 0.0194, 0.6509, 0.9198], ["B", 0.6015, 0.0285, 0.8033], ["B", 0.7358, 0.8342, 0.7934], ["O", 0.8199, 0.3123, 0.7207], ["B", 0.9219, 0.2024, 0.8671], ["B", 0.0247, 0.8604, 0.8642], ["B", 0.027, 0.6844, 0.8934], ["O", 0.0674, 0.0014, 0.966], ["O", 0.2189, 0.3693, 0.8876], ["O", 0.9801, 0.9537, 0.8607], ["B", 0.2106, 0.3149, 0.6138], ["O", 0.9714, 0.9345, 0.5955], ["B", 0.6546, 0.8093, 0.6904], ["O", 0.7326, 0.1177, 0.7973], ["B", 0.3156, 0.8321, 0.8883], ["B", 0.4843, 0.7062, 0.7791], ["B", 0.8829, 0.5184, 0.7638], ["B", 0.9321, 0.5805, 0.6081], ["B", 0.1988, 0.57, 0.8317], ["O", 0.6708, 0.8823, 0.5947], ["O", 0.8559, 0.2254, 0.8877], ["O", 0.2392, 0.5303, 0.709], ["O", 0.0011, 0.5173, 0.7582], ["B", 0.3752, 0.8173, 0.7471], ["O", 0.2364, 0.4269, 0.7683], ["O", 0.0457, 0.4797, 0.9637], ["O", 0.5167, 0.252, 0.6825], ["O", 0.4637, 0.4319, 0.6777], ["O", 0.3039, 0.1996, 0.9622], ["B", 0.3224, 0.1525, 0.733], ["O", 0.4563, 0.4511, 0.9645], ["O", 0.1175, 0.3027, 0.595], ["B", 0.1465, 0.738, 0.8515], ["O", 0.5959, 0.1926, 0.7423], ["O", 0.086, 0.2816, 0.9673], ["B", 0.2624, 0.4181, 0.9126], ["O", 0.6956, 0.3025, 0.5942], ["O", 0.5229, 0.0529, 0.7015], ["O", 0.3314, 0.1952, 0.5948], ["O", 0.8584, 0.0221, 0.6234], ["O", 0.7681, 0.731, 0.7971], ["O", 0.5253, 0.0544, 0.5948], ["O", 0.091, 0.0349, 0.7691], ["O", 0.2563, 0.5276, 0.9231], ["B", 0.4667, 0.5188, 0.6186], ["O", 0.4862, 0.9459, 0.7446], ["Hf", 0.1039, 0.2183, 0.7573], ["B", 0.4891, 0.5684, 0.6693], ["O", 0.733, 0.8285, 0.8533], ["O", 0.2759, 0.2349, 0.7352], ["B", 0.7227, 0.3065, 0.7389], ["O", 0.0055, 0.7999, 0.8902], ["O", 0.9486, 0.0255, 0.736], ["O", 0.4294, 0.5911, 0.795], ["O", 0.8297, 0.9665, 0.8011], ["O", 0.0242, 0.5449, 0.5948], ["O", 0.2347, 0.0166, 0.6283], ["B", 0.7451, 0.2648, 0.952], ["B", 0.8515, 0.7165, 0.7787], ["B", 0.0045, 0.3313, 0.9552], ["O", 0.8469, 0.8064, 0.6342], ["O", 0.3093, 0.341, 0.9266], ["Hf", 0.0122, 0.8296, 0.9349], ["O", 0.8955, 0.8069, 0.7569], ["O", 0.2973, 0.8435, 0.8638], ["O", 0.3707, 0.584, 0.6688], ["B", 0.2513, 0.1343, 0.6168], ["O", 0.6493, 0.2852, 0.9646], ["O", 0.0848, 0.8229, 0.8455], ["B", 0.2259, 0.8938, 0.6213], ["B", 0.5819, 0.999, 0.6818], ["B", 0.8926, 0.2433, 0.7209], ["O", 0.3448, 0.7245, 0.9668], ["O", 0.8443, 0.2426, 0.9666], ["O", 0.771, 0.1359, 0.5963]]}, "definitions": "The barrier for holes is the channel's valence edge less the insulator's, and that for electrons is the insulator's conduction edge less the channel's. By our own rule, the glass's valence edge passes over one filled level for every 20 anions, which in oxides usually puts it 0.2 to 0.7 eV under the highest, and with nitrogen can put it further. Its conduction edge passes over up to as many empty levels that are spread over fewer than ten atoms.", "notes_on_the_results": {"known_limit": "Against 12 measured cases on GaN and SiC, ten of this method's conduction edges were within about 0.8 eV, as often high as low. MgO's was about 3 eV too low, and that of an oxide of Al and Ti 1.5 eV too high. So a change in the barrier for electrons between insulators was no better than predicting none. "}, "run_times": ["r²SCAN and HSE06 on the channel's crystal (4 atoms): 11 s on 16 vCPUs (Intel Xeon).", "melt, quench and vibrations of the glass with PET-MAD, 6 runs (125 atoms): 3,006 to 3,530 s each on 4 vCPUs (AMD EPYC, Intel Xeon).", "r²SCAN relaxation of the glass in the DFT code, 6 runs (125 atoms): 363 to 659 s each on 16 vCPUs (AMD EPYC).", "levels of the glass in the DFT code, once with HSE06 and twice with dielectric-dependent PBE0, 6 runs (125 atoms): 236 to 703 s each on 16 vCPUs (AMD EPYC, Intel Xeon).", "melt and quench of the insulator on the channel with PET-MAD, 10 runs (307 atoms): 1,235 to 3,859 s each on 16 vCPUs (AMD EPYC).", "r²SCAN relaxation of the stack in the DFT code, 10 runs (397 atoms): 432 to 1,212 s each on 16 vCPUs (AMD EPYC, Intel Xeon)."]}